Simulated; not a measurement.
{"formula": "HgGa2Se2", "space_group": "R-3m", "property": "Seebeck coefficient against doping and temperature", "of": {"carriers": "holes"}, "method": {"name": "Boltzmann equation at a constant relaxation time, on HSE06's bands with spin–orbit coupling, as our own script fitted them to its levels and r²SCAN's", "program": "The DFT code and BoltzTraP2 26.3.1", "known_error": "In our only tests with gaps over 1 eV in r²SCAN, on three oxides and TiCoSb, whose gaps reach 2.2 eV, it fell short of all 14 measured coefficients, typically by a third. Our checks add no k-points between the lines that a note describes, so a value can occasionally be off by several times what they show, above all where many bands cross near an edge, as in a supercell."}, "notes": ["Each mass is that of one parabolic band with as many holes and the same conductivity or Seebeck coefficient.", "The values without an axis are for grains of all orientations side by side.", "While one sign of carrier conducts, the coefficient depends on how the relaxation time changes with energy, and not on its length. The second set of values has scattering in proportion to the density of states, which in doped crystals missed measurements by more, nearly always falling short, and sometimes had the wrong sign.", "Doping only moves the Fermi level in the static crystal's bands, which is crude at 10²¹ per cm³. Phonon drag and polarons are left out, and whether the crystal can be so doped or so heated isn't calculated.", "The remaining notes are on the crystal's structure and ground state.", "The gap in r²SCAN+rVV10 is typically 20 to 30% too narrow, by our tests."], "values": {"net_doping_per_cm3": [1e+18, 1e+19, 1e+20, 1e+21], "seebeck_coefficient_microvolt_per_K": {"300 K": [467, 273, 105, 50], "600 K": [562, 365, 182, 90], "900 K": [634, 436, 249, 124]}, "seebeck_coefficient_with_scattering_by_density_of_states_microvolt_per_K": {"300 K": [420, 227, 72, -41], "600 K": [508, 311, 129, -12], "900 K": [560, 362, 171, 19]}, "seebeck_coefficient_by_axis_microvolt_per_K": {"a": {"300 K": [485, 291, 124, 102], "600 K": [610, 414, 236, 154], "900 K": [720, 523, 336, 185]}, "c": {"300 K": [466, 271, 103, 30], "600 K": [555, 358, 173, 62], "900 K": [616, 418, 228, 93]}}, "conductivity_over_relaxation_time_1e18_per_ohm_m_s": {"300 K": [0.082, 0.81, 7.3, 50], "600 K": [0.072, 0.71, 6.7, 48], "900 K": [0.063, 0.62, 6.0, 46]}, "conductivity_over_relaxation_time_by_axis_1e18_per_ohm_m_s": {"a": {"300 K": [0.012, 0.12, 1.3, 21], "600 K": [0.013, 0.14, 1.4, 22], "900 K": [0.016, 0.16, 1.7, 23]}, "c": {"300 K": [0.22, 2.2, 19, 110], "600 K": [0.19, 1.9, 17, 100], "900 K": [0.16, 1.5, 15, 91]}}, "undoped_seebeck_coefficient_microvolt_per_K": {"900 K": -216}, "undoped_seebeck_coefficient_with_scattering_by_density_of_states_microvolt_per_K": {"900 K": -344}, "undoped_seebeck_coefficient_by_axis_microvolt_per_K": {"a": {"900 K": -806}, "c": {"900 K": 335}}, "undoped_conductivity_over_relaxation_time_1e18_per_ohm_m_s": {"900 K": 0.00027}, "undoped_conductivity_over_relaxation_time_by_axis_1e18_per_ohm_m_s": {"a": {"900 K": 0.00019}, "c": {"900 K": 0.00042}}, "undoped_carriers_of_each_sign_per_cm3": {"900 K": 1700000000000000.0}, "fermi_level_below_the_valence_band_top_eV": {"300 K": [-0.08, -0.01, 0.08, 0.33], "600 K": [-0.21, -0.09, 0.05, 0.3], "900 K": [-0.37, -0.19, 0.0, 0.27]}, "conductivity_mass_in_electron_masses": {"300 K": [0.34, 0.35, 0.38, 0.56], "600 K": [0.39, 0.39, 0.42, 0.58], "900 K": [0.45, 0.45, 0.47, 0.62]}, "seebeck_mass_in_electron_masses": {"300 K": [0.82, 0.82, 0.82, 1.7], "600 K": [0.85, 0.85, 0.88, 1.6], "900 K": [0.99, 0.99, 1.0, 1.6]}, "highest_power_factor_over_relaxation_time_1e10_W_per_m_K2_s": {"300 K": 12, "600 K": 39, "900 K": 70}, "doping_at_that_power_factor_per_cm3": {"300 K": 1e+21, "600 K": 1e+21, "900 K": 1e+21}, "seebeck_coefficient_at_that_power_factor_microvolt_per_K": {"300 K": 50, "600 K": 90, "900 K": 124}, "with_a_coefficient_of_at_least_100_microvolt_per_K": {"highest_power_factor_over_relaxation_time_1e10_W_per_m_K2_s": {"300 K": 8.6, "600 K": 28}, "doping_at_that_power_factor_per_cm3": {"300 K": 5e+19, "600 K": 5e+20}, "seebeck_coefficient_at_that_power_factor_microvolt_per_K": {"300 K": 146, "600 K": 100}}, "gap_of_these_bands_eV": 1.71}, "structure": {"cell": {"a": 3.74, "c": 32.624}, "sites": [["Hg", "3a", 0, 0, 0], ["Ga", "6c", 0, 0, 0.4628], ["Se", "6c", 0, 0, 0.2396]], "relaxed_in": "r²SCAN+rVV10", "starting_structure": "a calculated one from the Alexandria database"}, "ground_state": {"method": "r²SCAN+rVV10", "program": "dft", "energy_above_hull_meV_per_atom": 49, "magnetic_order": "none"}, "notes_on_the_results": {"notes": ["The bands are r²SCAN's, corrected by a fit to HSE06's own levels at 59 k-points. Near the edges the fit misses a point that is left out of it by about 3 meV, on average.", "The bands have a gap of 1.71 eV, against a gap of 1.42 eV in r²SCAN with spin–orbit coupling.", "Within 0.3 eV of their top, the valence bands have maxima at Γ (one valley).", "The sums count the calculated bands' states within 1.2 eV of the band edges, with BoltzTraP2's limit on the Fermi function's argument (fd._FD_XMAX) set to 60. For the second set, our script finds the mean squared velocity at each energy in bins of 0.005 meV, on up to eight randomly shifted k-meshes.", "BoltzTraP2 interpolated the bands from 1,763 k-points that symmetry leaves distinct, and misses further points near the edges by about 1 meV. The crystal's lattice planes lie up to 10.9 Å apart, so each k-point near a band edge was put on a line of 12 across the zone, at right angles to those planes. As a check, the sums were repeated with lines of half as many, and with a Fourier series that is smoother from one line to the next, each time with other random shifts. That changes the given tables of Seebeck coefficients and conductivities by 2% or less, with a coefficient's size taken as at least 86 μV/K and at most 500.", "The undoped values hang on the gap, and the coefficient above all on the assumption that electrons and holes have the same relaxation time. At 900 K they hold only for a perfect crystal, since a real one's defects can outnumber so few carriers. At 300 and 600 K so few carriers cross the gap that they aren't given.", "The highest power factor is sought among the dopings of 10¹⁷ to 10²¹ per cm³ that give the coefficient the carriers' own sign, and leave the Fermi level within 0.5 eV of the gap. At 300, 600 and 900 K it is still rising at one of those limits. At 300 and 600 K its coefficient is under 100 μV/K in size, so the carriers' own conduction of heat would leave a poor thermoelectric.", "The remaining notes are on the crystal's structure and ground state.", "The crystal's relaxation began in space group C2/m with 5 atoms in the primitive cell, and ended within 0.03 Å of the higher symmetry of space group R-3m."]}, "run_times": {"this_property": ["r²SCAN single point, 2 runs (5 atoms): 7 s (72 k-points) and 13 s (300 k-points) on 4 vCPUs (AMD EPYC).", "r²SCAN single point with band energies, 2 runs (5 atoms, 72 k-points): 8 s (bands at 26 k-points) and 15 s (bands at 146 k-points) on 4 vCPUs (AMD EPYC).", "r²SCAN+SOC single point with band energies, 13 runs (5 atoms, 72 k-points): from 10 s (bands at 49 k-points) to 21 s (bands at 132 k-points) on 16 vCPUs, summing to 3.6 min.", "r²SCAN+SOC single point with band energies, 2 runs (5 atoms, 72 k-points): 12 s (bands at 15 k-points) and 18 s (bands at 14 k-points) on 4 vCPUs (AMD EPYC).", "Gaussian-process model of a hybrid's correction to the bands, 3 runs: 1 s each on 4 vCPUs (AMD EPYC), summing to 3 s.", "HSE06+SOC single point with band energies, 2 runs (5 atoms, 36 k-points, light settings): 78 s (bands at 20 k-points) and 80 s (bands at 25 k-points) on 16 vCPUs (AMD EPYC).", "BoltzTraP2, band interpolation and Boltzmann transport, 3 runs (5 atoms, 5 bands): from 18 s to 23 s (both of those: 1,763 irreducible k-points) on 4 vCPUs (AMD EPYC), summing to 60 s.", "BoltzTraP2, band interpolation and search for valleys (5 atoms, 5 bands, 614 irreducible k-points): 6 s on 4 vCPUs (AMD EPYC).", "Together these used 1.8 vCPU-hours."]}}